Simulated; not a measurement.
{"formula": "NiRh2S4", "space_group": "Fd-3m", "property": "surface energy and work function", "of": {"face": "(1 1 0)", "terminations": ["RhS2, with NiRhS2 at 1.71 Å beneath it as cut", "NiRhS2, with RhS2 at 1.71 Å beneath it as cut"]}, "method": {"name": "r²SCAN on a slab", "program": "dft", "known_error": "In our r²SCAN tests on four faces of Fe and Ni, work functions were 0.25 to 1.0 eV too low, and Fe's mean surface energy matched measurement; other magnets' are untested."}, "notes": ["Those differ slightly, which adds to the error of any difference between the runs, and can by itself fail a check.", "The slab was started in the crystal's magnetic order, and no other was tried at the face.", "The surface stress is rough: in our test on one face of a metal, it went from 0.8 to 1.9 N/m with the mesh and the thickness.", "The moments are sizes, for each element's outermost atoms, however deep those lie. Each is within a sphere whose radius is about 0.4 of its atom's shortest bond, so a change in that bond at the face changes the value by that alone.", "The cut breaks 12.1 Rh–S (2.37 Å) and 3.0 Ni–S (2.19 Å) bonds per nm², for the two new faces together.", "The slab's two sides differ, so its energy and stress are their means, and any pair of numbers is in the order of the terminations.", "The slab is bare and stoichiometric. A learned potential (PET-OMat) chose its cut and starting positions, from which r²SCAN relaxed it, with its middle held. A reconstruction may have been missed, and no other thickness was tried.", "The remaining notes are on the crystal's structure and ground state.", "Without a U, r²SCAN can turn an insulating sulfide or selenide with moments into a metal, as r²SCAN did GaV₄S₈ in our tests, though most such metals had no gap in HSE06 either."], "caution": "The crystal's structure or ground state is in some doubt; see the notes after the results.", "structure": {"origin_choice": 2, "cell": {"a": 9.682}, "sites": [["Ni", "8a", 0.125, 0.125, 0.125], ["Rh", "16d", 0.5, 0.5, 0.5], ["S", "32e", 0.2554, 0.2554, 0.2554]], "relaxed_in": "r²SCAN", "starting_structure": "a calculated one from the Materials Project", "slab": {"atoms": 84, "thickness_A": 10.3, "surface_cell": {"a": 11.86, "b": 11.86, "gamma": 70.5}}}, "values": {"mean_surface_energy_J_per_m2": 1.05, "work_function_eV": [5.23, 5.35], "mean_tensile_surface_stress_averaged_over_directions_N_per_m": 0.5, "outer_atoms_move_out_from_slab_middle_A": [{"S": {"least": -0.1, "greatest": 0.03}, "Rh": -0.2}, {"Ni": -0.26, "Rh": -0.26, "S": 0.08}], "moment_within_spheres_of_topmost_atoms_μB": [{"Ni": 0.38}, {"Ni": 0.83}], "their_moment_within_spheres_in_the_crystal_μB": [{"Ni": 0.54}, {"Ni": 0.54}]}, "ground_state": {"method": "r²SCAN", "program": "dft", "energy_above_hull_meV_per_atom": 0, "magnetic_order": "antiferromagnetic"}, "notes_on_the_results": {"notes": ["Relaxing forms new S–S bonds of 2.15 Å.", "Another cut of this face gives 1.09 J/m², as the mean of its two sides.", "The remaining notes are on the crystal's structure and ground state.", "Only some starts reach its moments, and DFT often gives such a metal moments that the real one lacks, so this one's may not be real."]}, "run_times": {"this_property": ["The learned potential PET-OMat, first guess at the structure, which DFT may not use (28 atoms): 10 s on 4 vCPUs (AMD EPYC).", "The learned potential PET-OMat, screening and relaxations of candidate slabs, 3 runs (at most 96 atoms): from 2.2 min (1 face) to 6.4 min (5 faces) on 16 vCPUs, summing to 11 min.", "r²SCAN relaxation in a fixed cell, 2 runs (84 atoms, spin-polarised, cell with vacuum): 8.9 min (16 k-points, 6 steps) and 14 min (18 k-points, 7 steps) on 16 vCPUs (AMD EPYC).", "r²SCAN relaxation in a fixed cell (84 atoms, 16 k-points, spin-polarised, cell with vacuum, 7 steps): 9.0 min on 32 vCPUs (AMD EPYC).", "r²SCAN single point, 8 runs (spin-polarised): from 62 s (28 atoms, 64 k-points, cell with vacuum) to 15 min (84 atoms, 32 k-points, cell with vacuum) on 16 vCPUs (AMD EPYC), summing to 48 min.", "r²SCAN single point (84 atoms, 25 k-points, spin-polarised, cell with vacuum): 7.8 min on 32 vCPUs (AMD EPYC).", "r²SCAN relaxation in a fixed cell, with its SCF unconverged, 2 runs (spin-polarised, cell with vacuum): 5.4 min (28 atoms, 36 k-points) and 43 min (56 atoms, 24 k-points) on 16 vCPUs (AMD EPYC).", "r²SCAN relaxation in a fixed cell (28 atoms, 36 k-points, spin-polarised, cell with vacuum, 4 steps): 16 min on 16 vCPUs (AMD EPYC).", "r²SCAN relaxation in a fixed cell (56 atoms, 24 k-points, spin-polarised, cell with vacuum, 5 steps): 78 min on 32 vCPUs (AMD EPYC).", "Together these used 90 vCPU-hours.", "These runs were for 5 cuts of its faces together."]}}